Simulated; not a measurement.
{"formula": "LaY3Mg4", "space_group": "P4/mmm", "property": "magnetic ground state among collinear orders", "method": {"name": "r²SCAN", "program": "dft", "known_error": "On metals with no moment on V to Ni or in an f shell in our tests, it told rightly whether a magnet has a net moment or is an antiferromagnet in 4 of 7, gave moments to 7 of 18 that have no magnetic order, and made weak magnets' moments several times too large. Its competing phases and elements may have used any of our builds. Put on one zero, their energies agreed within 0.13 meV per atom in nine of ten, but about one magnetic run in fifty ended in another state."}, "notes": ["The moments are spins alone, and a site's is that within a sphere whose radius is about 0.4 of its atom's shortest bond.", "A label such as Y1 counts that element's sites, in the structure's order."], "caution": "Some of these results are doubtful; see the notes after them.", "values": {"magnetic_order": "ferrimagnetic", "kind_of_order_is_decided_in_this_method": true, "net_moment_μB_per_formula_unit": 0.13, "magnetisation_T": 0.007, "site_moments_μB": {"La": [0.08, -0.24], "Y1": [0.25, -0.06], "Y2": -0.09, "Y3": 0.11}, "spin_polarisation_at_fermi_level_percent": -6, "list_of_orders": [{"order": "the ground state's order (spins opposed in all of the La–Y1 pairs at 6.67 Å)", "energy_meV_per_magnetic_atom": -9.7}, {"order": "weak moments (0.1 μB on La and 0.1 μB on Y)", "energy_meV_per_magnetic_atom": 0}, {"order": "spins opposed in all of the Y1–Y1 pairs at 5.43 Å (no moment on La)", "energy_meV_per_magnetic_atom": 2.7}]}, "structure": {"cell": {"a": 5.435, "c": 7.75}, "sites": [["La", "1a", 0, 0, 0], ["Y", "1b", 0, 0, 0.5], ["Y", "1c", 0.5, 0.5, 0], ["Y", "1d", 0.5, 0.5, 0.5], ["Mg", "4i", 0, 0.5, 0.2584]], "relaxed_in": "r²SCAN", "starting_structure": "a calculated one from the Alexandria database"}, "ground_state": {"method": "r²SCAN", "program": "dft", "energy_above_hull_meV_per_atom": 6}, "notes_on_the_results": {"notes": ["By their coarse meshes of k-points, the list's energies can be several meV off.", "The polarisation is averaged over about 0.1 eV, and is negative since it favours the minority spin.", "Spins are opposed in all of the La–Y1 pairs at 6.67 Å and in none of the La–La pairs at 7.69 Å. Only some starts reach its moments, and DFT often gives such a metal moments that the real one lacks, so this one's may not be real.", "This is the lowest state found from seven collinear starts. The list's distances and energies, per magnetic atom, are from rougher runs with fewer k-points, on the structure relaxed from parallel spins. With the full k-points, and relaxed only where that promised a gain, this state lies 8.6 meV per magnetic atom below the state with weak moments. Relaxing this order promised next to no gain, so its structure is the one to which the parallel start relaxed. The list leaves out the state without moments, which lies at +8.8. The atoms that count as magnetic here are half of the La and 1/6 of the Y."]}}